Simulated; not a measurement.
{"formula": "NdCuMgSe3", "space_group": "P2_1/m", "property": "refractive index and optical absorption", "method": {"name": "r²SCAN by independent particles, moved to HSE06's gap, without excitons, local fields, phonons or spin–orbit coupling", "program": "our DFT code", "known_error": "We have no test with 4f electrons held in the core, and in our tests on 54 other crystals with direct gaps over 1.2 eV, it missed the refractive index measured below the gap by 3% on average."}, "notes": ["The 4f electrons of Nd are held in the core, so every transition from or to them is missing, and the real crystal can absorb light below these onsets.", "The onsets share the error of HSE06's gap. In our tests on 80 compounds of Cu or Ag, HSE06 missed the measured gap by 0.35 eV on average, and was usually too narrow.", "Coordinates of k are in the reciprocal axes of the conventional cell.", "The remaining notes are on the crystal's structure and ground state.", "Nd is calculated as trivalent, with its 4f electrons held in the core, so their moment and levels are left out. Its PAW file is pslibrary's, regenerated with an added f projector that was set by agreement with VASP.", "r²SCAN puts Cu's and Ag's filled d levels too high, so such a compound's gap is typically 0.6 to 1.1 eV too narrow, and can close."], "caution": "Some of these results are doubtful; see the notes after them.", "structure": {"cell": {"a": 7.997, "b": 3.954, "c": 8.716, "beta": 102.8}, "sites": [["Nd", "2e", 0.1859, 0.25, 0.2443], ["Cu", "2e", 0.075, 0.25, 0.5767], ["Mg", "2e", 0.6608, 0.25, 0.1561], ["Se", "2e", 0.0992, 0.25, 0.8632], ["Se", "2e", 0.5738, 0.25, 0.8431], ["Se", "2e", 0.757, 0.25, 0.4813]], "relaxed_in": "r²SCAN", "starting_structure": "a calculated one from the Alexandria database"}, "values": {"refractive_index_at_long_wavelengths": 2.72, "electronic_permittivity": 7.39, "refractive_index_at_589_nm": 3.0, "refractive_index_at_589_nm_by_polarisation": {"at 26° from a": 2.88, "along b": 3.04, "at 13° from c": 3.09}, "birefringence_at_long_wavelengths": 0.167, "birefringence_at_589_nm": 0.21, "abbe_number": null, "onset_of_direct_absorption_at_1_per_μm_eV": 1.97, "onset_above_band_gap_eV": 0.53, "onset_of_direct_absorption_at_10_per_μm_eV": 3.07, "direct_absorption_at_589_nm_per_μm": 2.1, "efficiency_of_an_ideal_solar_cell_0.5_μm_thick_by_direct_absorption_percent": 20.8}, "ground_state": {"method": "r²SCAN", "program": "our DFT code", "energy_above_hull_meV_per_atom": 12, "magnetic_order_without_4f_moments": "none"}, "notes_on_the_results": {"notes": ["Every transition is moved up by 0.61 eV, which makes the least direct gap 1.48 eV, as in HSE06. The band gap in HSE06 is 1.44 eV, and without phonons nothing is absorbed between the two.", "The transition across r²SCAN's least direct gap, at the zone-boundary point k = (0, 0, 0.5), is weak: its Kane energy 2|p|²/m is 0.17 eV, as a mean over polarisations. The first transition at that point whose mean Kane energy is 1 eV or more lies 0.99 eV higher.", "Direct absorption that is under 1 per μm, but can still matter in a thick piece, begins at the least direct gap of 1.48 eV.", "Some polarisation reaches 1 per μm at 1.52 eV, and at 2.26 eV all of them do, a spread of 0.74 eV. The first polarisation lies along b and the last at 45° from c, 90° apart.", "Up to 8 eV, the mean ε₂, smoothed by 0.1 eV, has peaks of 6.8 at 3.5 eV and 9.8 at 5.7 eV.", "Light of 589 nm lies above the direct gap, so the index there is the real part of a complex one, which we haven't tested and which can change fast with the wavelength. The mean index rises by 0.2382 from 656 to 486 nm, for an Abbe number of 8.4, which doesn't count, since the crystal absorbs at or near those wavelengths.", "Sunlight (AM1.5G) offers 31.3 mA/cm² above the band gap of 1.44 eV, of which a film 500 nm thick on a mirror, with no reflection at its front, absorbs 20.0. With only the radiative loss of a perfect absorber with that gap, a film's efficiency would be 20.8%."]}, "run_times": {"this_property": ["Our DFT code, HSE06 single point with band energies (12 atoms, 70 k-points, bands at 2 k-points): 3.3 min on 16 vCPUs (Intel Xeon).", "Our DFT code, r²SCAN single point with independent-particle optics (12 atoms, 120 k-points, 149 bands, k·p interpolation between the k-points): 2.4 min on 4 vCPUs (Intel Xeon).", "Our DFT code, r²SCAN single point with independent-particle optics (12 atoms, 120 k-points, 1 k-point for the optics, 28 empty bands): 69 s on 4 vCPUs (Intel Xeon).", "Together these used 67 vCPU-minutes."]}}